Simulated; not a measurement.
{"formula": "N2TeS2", "space_group": "C2/m", "property": "effective masses", "method": {"name": "r²SCAN+rVV10 without spin–orbit coupling or phonons, as the bare bands' conductivity masses, averaged over each edge's carriers at 300 K", "program": "The DFT code and BoltzTraP2 26.3.1", "known_error": "In our tests against HSE06 with spin–orbit coupling, r²SCAN's mean masses were 8% off for the electrons of 12 semiconductors and 13% off for the holes of nine, which were mostly too light."}, "notes": ["The layers lie in the ab plane.", "A carrier's mass is the harmonic mean over directions.", "The distance to the next band is the least at one k-point, among the states within 0.1 eV of the edge.", "Spin–orbit coupling on its heavy atoms can change the masses markedly.", "Values are capped at 50 mₑ. A heavier mass is only rough, and the interpolation's noise can make it far too light.", "Coordinates of k are in the reciprocal axes of the conventional cell.", "The remaining notes are on the crystal's structure and ground state.", "Without spin–orbit coupling, a narrow gap in r²SCAN+rVV10 of a compound of Sb, Te, Hg or Tl can be too wide as well as too narrow."], "values": {"electron_mass_mₑ": 0.25, "electron_masses_by_direction_mₑ": {"along a": 0.17, "along b": 0.17, "normal to the ab plane": "over 50"}, "electron_mass_within_layers_mₑ": 0.17, "electron_density_of_states_mass_mₑ": 0.73, "effective_density_of_conduction_states_at_300_K_per_cm3": 1.6e+19, "conduction_bottom_at": "zone-boundary point k = (0, 0, 0.5)", "distance_to_the_next_conduction_band_eV": 0.86, "hole_mass_mₑ": 1.1, "hole_masses_by_direction_mₑ": {"along b": 0.7, "along a": 0.71, "normal to the ab plane": "over 50"}, "hole_mass_within_layers_mₑ": 0.7, "hole_density_of_states_mass_mₑ": 6.9, "effective_density_of_valence_states_at_300_K_per_cm3": 4.6e+20, "valence_top_at": "near k = (0.33, 0.1, 0.2)", "distance_to_the_next_valence_band_eV": 1.23}, "structure": {"cell": {"a": 6.567, "b": 3.785, "c": 10.066, "beta": 109.91}, "sites": [["N", "4i", 0.4575, 0, 0.5382], ["Te", "2a", 0, 0, 0], ["S", "4i", 0.248, 0, 0.8368]], "relaxed_in": "r²SCAN+rVV10", "starting_structure": "a calculated one from the Alexandria database"}, "ground_state": {"method": "r²SCAN+rVV10", "program": "dft", "energy_above_hull_meV_per_atom": 68, "magnetic_order": "none"}, "notes_on_the_results": {"notes": ["Electrons, whose edge lies at the zone-boundary point k = (0, 0, 0.5): 0.17 mₑ along a, 0.17 along b and 240 normal to the ab plane, with a harmonic mean of 0.25. Within the layers the harmonic mean is 0.17. Their density-of-states mass, with all bands and valleys, is 0.73 mₑ. At the edge's own wavevector, the next band lies 0.96 eV higher. Among the states within 0.1 eV of the edge, that vertical distance falls to about 0.86 eV.", "Holes, whose edge lies at a point near k = (0.33, 0.1, 0.2): 0.70 mₑ along b, 0.71 along a and 140 normal to the ab plane, with a harmonic mean of 1.05. Within the layers the mass runs from 0.70 mₑ along b to 0.71 along a, with a harmonic mean of 0.70. Their density-of-states mass, with all bands and valleys, is 6.93 mₑ. At the edge's own wavevector, the next band lies 1.63 eV lower. Among the states within 0.1 eV of the edge, that vertical distance falls to about 1.23 eV."]}, "run_times": {"this_property": ["r²SCAN+rVV10 single point with band energies, 2 runs (5 atoms, 192 k-points): 6 s (bands at 1 k-point) and 9 s (bands at 112 k-points) on 4 vCPUs (AMD EPYC).", "r²SCAN+rVV10 single point with band energies, 4 runs (5 atoms, 192 k-points): from 5 s (bands at 285 k-points) to 6 s (bands at 320 k-points) on 16 vCPUs (AMD EPYC), summing to 22 s.", "BoltzTraP2, band interpolation and Boltzmann transport (5 atoms, 2 bands, 618 irreducible k-points): 7 s on 4 vCPUs (AMD EPYC).", "Together these used 7.3 vCPU-minutes."]}}